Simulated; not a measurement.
{"formula": "CoBe", "space_group": "Pm-3m", "property": "plasma frequency and Fermi velocity", "method": {"name": "r²SCAN", "program": "The DFT code and BoltzTraP2 26.3.1", "known_error": "In our tests on 28 metals, its plasma frequencies missed the measured ones by 13% in the median and were mostly too high, most of all in the magnets Fe and FeSn, at 1.7 and 2.6 times the measured."}, "notes": ["BoltzTraP2 interpolated the bands from 385 irreducible k-points. The sums over the Fermi surface are at 300 K, without spin–orbit coupling. The plasma frequency is Drude's, unscreened. All electrons are taken to have one mean free path λ, which isn't calculated. Correlations that make electrons heavier are left out.", "These are the figures of the magnetic order that is given, and can change much with that order.", "The remaining notes are on the crystal's structure and ground state.", "r²SCAN puts the magnetic metals Cr, Fe and Co too low in energy beside many of their compounds, so one that has been made can seem unstable, most of all where that element is among its competing phases.", "r²SCAN can give a metal moments that are too large, or that the real one lacks, and can choose the wrong order."], "caution": "The crystal's structure or ground state is in some doubt; see the notes after the results.", "values": {"plasma_frequency_eV": 7.27, "rms_fermi_velocity_1e5_m_per_s": 4.53, "resistivity_times_mean_free_path_1e-16_ohm_m2": 4.78, "spin_polarisation_of_current_percent": -18}, "structure": {"cell": {"a": 2.573}, "sites": [["Co", "1a", 0, 0, 0], ["Be", "1b", 0.5, 0.5, 0.5]], "relaxed_in": "r²SCAN", "starting_structure": "a measured one from the Crystallography Open Database"}, "ground_state": {"method": "r²SCAN", "program": "dft", "energy_above_hull_meV_per_atom": 4, "magnetic_order": "ferromagnetic", "kind_of_order_is_decided_in_this_method": false}, "notes_on_the_results": {"notes": ["The mean plasma frequency is 4.64 eV for the majority spin and 5.59 eV for the minority spin, which add in squares. In these sums the two spins have 0.15 and 0.69 states per eV and atom, with root-mean-square velocities of 6.75 and 3.86 × 10⁵ m/s. With one relaxation time, the current's spin polarisation is 18%, in favour of the minority spin.", "The remaining notes are on the crystal's structure and ground state.", "The magnetic order is undecided, since the lowest states are too close to rank with confidence."]}, "run_times": {"this_property": ["r²SCAN single point with band energies, 3 runs (2 atoms, 16,384 k-points, spin-polarised): from 10 s (bands at 320 k-points) to 13 s (bands at 385 k-points) on 4 vCPUs (AMD EPYC), summing to 35 s.", "BoltzTraP2, band interpolation and Boltzmann transport, 2 runs (2 atoms, 7 bands): 13 s (168 irreducible k-points) and 16 s (385 irreducible k-points) on 4 vCPUs (AMD EPYC).", "Together these used 4.3 vCPU-minutes."]}}